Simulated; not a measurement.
{"material": "amorphous SiO₂/largely crystalline HfO₂ with an oxide layer of 50% Ca and 50% Pb", "family": "dipole layers between amorphous silica and largely crystalline hafnia", "design": {"dopant": "Ca", "codopant": "Pb", "share": 50}, "added_cations_1e14_per_cm2": {"Ca": 3.63, "Pb": 3.63}, "method": "Learned potentials made this structure. NEP89 quenched the two films, and PET-MAD relaxed them, and then, with every mass set to 25 u, melted the middle of the stack at 5000 K, held it at 3200 K for 4.5 ps, cooled it to 1400 K in 9 ps and then to 100 K, and relaxed it. r²SCAN at 500 eV (PAW, Γ point, dipole correction) then relaxed it for up to 12 steps, towards 0.12 eV/Å. Atoms tagged 0 stayed where the potentials put them, and those tagged 2 moved as one body. The undoped stacks' and crystalline oxides' values were calculated beforehand in the DFT code, with the same PAW files. A threshold shift is the vacuum step of a blank, which is the same stack with a layer of HfO₂, less this stack's.", "check_against_measurements": "This method missed its check: for six elements, differences between mean shifts were 0.32 V off, where 0.25 was allowed and predicting no change gives 0.44. That supports a large change's direction, and not its size. The other quantities are unchecked. No measured shift was compared for Ca. No measured shift was compared for Pb.", "limits": "There is no silicon channel, gate metal or fixed charge, and the layer was put at the interface by hand. The potentials have no explicit long-range electrostatics. PET-MAD's energies favour large dipoles more than r²SCAN's do, so it probably exaggerates differences between layers. The slab's free faces can set its gap. The melt's height is fixed by an assumed volume for each oxide, which the added thickness mostly repeats.", "note": "This is one small glass. Its step scatters from glass to glass by 0.6 to 1.2 V, depending on the layer, so only the mean of many is a prediction. A state's shares are as the DFT code divides it among the atoms, and another division would give other shares.", "zero_of_the_shifts": "The blank only adds HfO₂ to HfO₂, which should shift nothing, yet its vacuum step lies 0.26 ± 0.05 V from that of the stack with no layer, for an unknown cause. So the zero of these shifts is unsure by about that much, and those from the blank were mostly more negative than the measured ones.", "threshold_shift_of_all_cells_V": {"mean": -0.841, "standard_error": 0.073, "cells": 128, "mean_from_the_stack_with_no_layer": -0.576}, "r2SCAN": {"vacuum_step_hafnia_less_silica_eV": 0.053, "slab_gap_eV": 3.553, "highest_filled_state_shares": {"O": 0.73, "Si": 0.0, "Hf": 0.05, "Pb": 0.21, "Ca": 0.01}, "lowest_empty_state_shares": {"O": 0.42, "Si": 0.02, "Hf": 0.02, "Pb": 0.52, "Ca": 0.01}, "threshold_shift_V": -0.6, "largest_force_left_eV_per_angstrom": 0.104, "dopants": {"Ca": {"effective_coordination_number": 5.25, "oxygen_bond_angstrom": 2.4, "share_of_its_oxygens_on_Si": 0.52, "share_of_its_oxygens_on_Hf": 0.76}, "Pb": {"effective_coordination_number": 3.33, "oxygen_bond_angstrom": 2.372, "share_of_its_oxygens_on_Si": 0.31, "share_of_its_oxygens_on_Hf": 0.69}}, "Si_O_Si_bridges": 40, "oxygens_on_one_Si": 16, "O_O_bonds": 0}, "structure_from_the_learned_potentials": {"cell_angstrom": [10.5, 10.5, 29.0], "elements": "O O Si Si O O O O O Si O O O Si Si Si O O Si O Si O O Si O Si O Si O O O O O O O Si Si O Si O Si Si Si O O O Si Si O Si O O O O Si O O Si O O O O O O Si O O O O O Si O Hf O O O O Hf Hf Hf O O O O O Hf O Hf O Hf O O O O Hf Hf O O Hf O O O Hf Hf Hf O O O O Hf O O Hf O O Hf Hf O O O O O O O O Hf O Hf O O O O Hf O O O Hf Hf O Hf O O Hf O Pb O O Ca Pb O Ca Pb Ca Ca O O O O O Pb", "tags": "0101110001010011111010110011101101100000001000010100000110111011010100112212122211112121211122221212111212221122211211221221111211121221222112121111111111111111", "positions_angstrom": [[4.548, 9.423, 6.162], [9.867, 3.415, 9.275], [1.286, 8.733, 8.771], [0.676, 2.495, 9.683], [3.687, 0.298, 10.076], [3.642, 8.087, 10.569], [8.358, 1.677, 8.332], [8.595, 7.397, 7.626], [8.01, 4.345, 7.438], [4.447, 6.714, 10.141], [7.079, 8.586, 5.673], [0.522, 1.418, 10.962], [4.397, 6.359, 8.549], [4.321, 5.8, 7.053], [3.12, 10.458, 15.142], [3.688, 9.611, 11.214], [8.954, 8.863, 9.893], [8.08, 7.779, 12.102], [7.467, 6.466, 11.248], [0.946, 1.65, 8.314], [9.314, 7.45, 9.092], [2.76, 8.645, 8.084], [6.002, 1.364, 9.593], [3.084, 3.942, 11.105], [8.089, 6.135, 5.446], [7.242, 4.876, 6.093], [3.256, 0.425, 16.722], [4.393, 1.664, 9.6], [5.004, 9.703, 12.08], [6.336, 0.711, 5.19], [2.346, 10.034, 12.144], [3.719, 5.453, 10.898], [6.229, 2.314, 7.23], [6.215, 2.279, 12.815], [2.938, 3.749, 12.68], [0.662, 1.818, 6.704], [0.393, 9.435, 6.096], [3.767, 2.085, 8.164], [6.037, 2.273, 5.632], [2.039, 2.406, 6.128], [8.977, 3.139, 7.901], [6.831, 1.205, 8.23], [0.934, 10.369, 11.388], [0.237, 0.528, 5.798], [6.647, 10.227, 7.609], [4.456, 2.57, 5.491], [3.451, 2.866, 6.747], [8.672, 9.187, 11.484], [1.895, 8.942, 5.655], [8.907, 0.871, 14.959], [9.952, 2.892, 6.619], [6.951, 3.549, 5.121], [3.434, 4.455, 7.029], [9.718, 8.455, 5.503], [8.378, 7.651, 6.038], [4.253, 2.924, 10.589], [1.776, 3.58, 10.184], [3.227, 8.516, 6.51], [7.742, 10.42, 11.901], [9.906, 10.125, 15.049], [9.304, 1.936, 13.76], [3.613, 6.975, 6.182], [4.098, 3.266, 16.393], [6.001, 6.867, 10.598], [6.135, 9.835, 6.112], [8.596, 6.31, 10.03], [0.512, 7.299, 8.948], [10.209, 9.539, 12.111], [0.296, 9.447, 7.71], [5.799, 5.492, 6.486], [5.161, 4.506, 16.275], [1.264, 9.642, 10.023], [1.515, 0.19, 22.35], [5.35, 8.944, 21.87], [1.361, 2.05, 18.038], [0.147, 0.194, 23.822], [1.38, 8.894, 18.026], [9.352, 1.94, 23.45], [1.514, 7.19, 22.348], [9.352, 8.938, 23.452], [9.337, 10.179, 19.129], [9.071, 1.645, 16.392], [3.796, 6.357, 19.717], [1.946, 0.962, 14.624], [5.395, 7.193, 23.829], [3.353, 2.17, 17.888], [8.207, 0.19, 23.878], [5.444, 5.358, 19.568], [2.627, 1.94, 22.066], [8.785, 5.611, 19.737], [7.909, 5.359, 18.034], [6.78, 0.197, 20.247], [0.148, 7.193, 23.823], [8.207, 3.69, 23.877], [4.099, 8.939, 23.454], [6.764, 7.19, 22.355], [9.214, 7.602, 19.758], [0.1, 5.446, 21.865], [6.142, 0.384, 13.208], [7.875, 1.94, 22.066], [0.034, 5.598, 18.711], [6.726, 2.098, 17.881], [5.909, 2.0, 19.671], [1.515, 3.69, 22.349], [0.352, 8.963, 19.688], [8.206, 7.189, 23.879], [5.395, 0.192, 23.827], [7.876, 5.441, 22.066], [7.351, 0.311, 14.84], [1.989, 5.558, 19.456], [7.878, 8.939, 22.066], [5.396, 3.692, 23.829], [4.099, 5.44, 23.455], [9.779, 4.266, 16.141], [1.223, 0.266, 20.24], [4.1, 1.939, 23.456], [3.206, 6.993, 15.958], [4.33, 3.447, 19.256], [0.1, 8.944, 21.866], [5.349, 5.445, 21.871], [1.424, 7.26, 20.29], [0.147, 3.691, 23.821], [2.954, 3.691, 23.877], [7.036, 8.909, 17.734], [1.405, 6.448, 15.092], [7.713, 9.03, 19.52], [6.778, 3.865, 20.255], [6.764, 0.189, 22.355], [6.823, 6.908, 20.128], [1.436, 3.679, 20.215], [9.518, 7.346, 16.138], [2.955, 0.19, 23.877], [8.228, 3.346, 17.157], [0.1, 1.945, 21.864], [2.628, 8.94, 22.062], [4.349, 8.206, 16.961], [9.351, 5.44, 23.451], [6.763, 3.69, 22.355], [5.348, 1.945, 21.871], [0.254, 2.11, 19.712], [2.264, 5.9, 17.455], [2.954, 7.19, 23.876], [0.2, 5.89, 16.643], [2.627, 5.44, 22.064], [7.308, 7.082, 16.368], [5.28, 5.432, 17.586], [6.636, 4.016, 15.795], [5.312, 4.314, 13.224], [8.233, 2.742, 11.938], [9.212, 3.172, 19.048], [0.35, 8.323, 14.344], [3.61, 8.886, 18.946], [0.639, 0.182, 16.831], [5.836, 0.101, 16.738], [7.234, 5.168, 12.158], [4.499, 5.566, 15.141], [4.484, 0.85, 18.856], [2.564, 8.901, 15.028], [4.653, 0.163, 14.61], [1.178, 2.976, 14.199]]}, "structure_after_r2SCAN": {"cell_angstrom": [10.5, 10.5, 29.0], "elements": "O O Si Si O O O O O Si O O O Si Si Si O O Si O Si O O Si O Si O Si O O O O O O O Si Si O Si O Si Si Si O O O Si Si O Si O O O O Si O O Si O O O O O O Si O O O O O Si O Hf O O O O Hf Hf Hf O O O O O Hf O Hf O Hf O O O O Hf Hf O O Hf O O O Hf Hf Hf O O O O Hf O O Hf O O Hf Hf O O O O O O O O Hf O Hf O O O O Hf O O O Hf Hf O Hf O O Hf O Pb O O Ca Pb O Ca Pb Ca Ca O O O O O Pb", "tags": "0101110001010011111010110011101101100000001000010100000110111011010100112212122211112121211122221212111212221122211211221221111211121221222112121111111111111111", "positions_angstrom": [[4.548, 9.423, 6.162], [9.896, 3.439, 9.244], [1.286, 8.733, 8.771], [0.701, 2.52, 9.675], [3.659, 0.427, 10.188], [3.718, 8.206, 10.583], [8.358, 1.677, 8.332], [8.595, 7.397, 7.626], [8.01, 4.345, 7.438], [4.444, 6.796, 10.126], [7.079, 8.586, 5.673], [0.538, 1.435, 10.925], [4.397, 6.359, 8.549], [4.321, 5.8, 7.053], [3.402, 10.96, 15.215], [3.717, 9.706, 11.298], [8.978, 8.875, 9.864], [8.06, 7.834, 12.064], [7.461, 6.526, 11.232], [0.946, 1.65, 8.314], [9.32, 7.455, 9.09], [2.76, 8.645, 8.084], [5.996, 1.369, 9.586], [3.13, 4.033, 11.084], [8.089, 6.135, 5.446], [7.242, 4.876, 6.093], [3.678, 0.984, 16.746], [4.404, 1.735, 9.615], [4.999, 9.848, 12.203], [6.336, 0.711, 5.19], [2.306, 10.042, 12.183], [3.634, 5.584, 10.861], [6.229, 2.314, 7.23], [6.311, 2.459, 12.68], [3.063, 3.842, 12.662], [0.662, 1.818, 6.704], [0.393, 9.435, 6.096], [3.767, 2.085, 8.164], [6.037, 2.273, 5.632], [2.039, 2.406, 6.128], [8.977, 3.139, 7.901], [6.831, 1.205, 8.23], [0.933, 10.4, 11.359], [0.237, 0.528, 5.798], [6.647, 10.227, 7.609], [4.456, 2.57, 5.491], [3.451, 2.866, 6.747], [8.689, 9.22, 11.451], [1.895, 8.942, 5.655], [9.126, 1.278, 14.827], [9.952, 2.892, 6.619], [6.951, 3.549, 5.121], [3.434, 4.455, 7.029], [9.718, 8.455, 5.503], [8.378, 7.651, 6.038], [4.32, 3.076, 10.499], [1.797, 3.598, 10.206], [3.227, 8.516, 6.51], [7.778, 10.472, 11.81], [10.158, 10.568, 14.969], [9.465, 2.286, 13.567], [3.613, 6.975, 6.182], [4.596, 3.798, 16.315], [6.005, 6.899, 10.565], [6.135, 9.835, 6.112], [8.595, 6.323, 10.026], [0.512, 7.299, 8.948], [10.214, 9.572, 12.08], [0.296, 9.447, 7.71], [5.799, 5.492, 6.486], [5.63, 5.072, 16.214], [1.297, 9.647, 10.017], [1.995, 0.837, 22.273], [5.83, 9.591, 21.794], [1.785, 2.65, 17.939], [0.627, 0.84, 23.746], [1.816, 9.499, 17.95], [9.832, 2.586, 23.373], [1.994, 7.837, 22.272], [9.832, 9.585, 23.376], [9.816, 10.757, 18.927], [9.362, 2.169, 16.184], [4.263, 6.989, 19.617], [2.155, 1.393, 14.735], [5.875, 7.84, 23.752], [3.783, 2.758, 17.836], [8.687, 0.836, 23.801], [5.901, 5.974, 19.492], [3.107, 2.587, 21.989], [9.22, 6.254, 19.67], [8.382, 5.945, 17.945], [7.283, 0.835, 20.164], [0.628, 7.839, 23.746], [8.687, 4.337, 23.8], [4.579, 9.585, 23.377], [7.244, 7.837, 22.278], [9.681, 8.228, 19.704], [0.58, 6.092, 21.788], [6.298, 0.594, 13.148], [8.355, 2.587, 21.989], [0.49, 6.194, 18.668], [7.182, 2.673, 17.81], [6.378, 2.623, 19.599], [1.995, 4.337, 22.272], [0.817, 9.583, 19.615], [8.686, 7.836, 23.802], [5.875, 0.838, 23.75], [8.356, 6.088, 21.988], [7.584, 0.69, 14.736], [2.443, 6.182, 19.412], [8.358, 9.586, 21.99], [5.876, 4.338, 23.752], [4.579, 6.086, 23.378], [10.287, 4.736, 16.068], [1.674, 0.897, 20.159], [4.58, 2.585, 23.378], [3.66, 7.518, 15.915], [4.787, 4.07, 19.173], [0.58, 9.591, 21.789], [5.829, 6.091, 21.794], [1.906, 7.903, 20.211], [0.627, 4.338, 23.744], [3.434, 4.338, 23.8], [7.474, 9.498, 17.672], [1.869, 6.928, 15.031], [8.18, 9.657, 19.434], [7.266, 4.504, 20.17], [7.244, 0.836, 22.278], [7.29, 7.532, 20.027], [1.92, 4.298, 20.141], [9.98, 7.829, 16.076], [3.435, 0.836, 23.8], [8.667, 3.896, 17.081], [0.58, 2.592, 21.787], [3.108, 9.587, 21.986], [4.815, 8.767, 16.88], [9.831, 6.086, 23.374], [7.243, 4.337, 22.278], [5.828, 2.592, 21.794], [0.738, 2.74, 19.641], [2.72, 6.475, 17.413], [3.434, 7.836, 23.799], [0.67, 6.39, 16.583], [3.107, 6.087, 21.987], [7.747, 7.67, 16.302], [5.735, 6.032, 17.497], [7.101, 4.573, 15.741], [5.325, 4.397, 13.328], [8.267, 3.052, 11.796], [9.668, 3.706, 18.928], [0.796, 8.816, 14.326], [4.053, 9.473, 18.872], [0.809, 0.743, 16.82], [6.172, 0.627, 16.698], [7.246, 5.234, 12.152], [4.916, 6.062, 15.06], [4.937, 1.474, 18.823], [2.925, 9.391, 15.085], [4.89, 0.67, 14.582], [1.207, 3.336, 14.21]]}, "run_times": ["melt and quench of 2 cells with the learned potential PET-MAD, 64 runs (160 atoms): 2,418 to 5,605 s each on 4 vCPUs (AMD EPYC, Intel Xeon).", "r²SCAN relaxation, 128 runs (160 atoms): 101 to 1,026 s each on 16 vCPUs (AMD EPYC, Intel Xeon).", "HSE06 single point, 4 runs (160 atoms): 413 to 654 s each on 16 vCPUs (AMD EPYC)."]}